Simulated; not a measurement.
{"formula": "NiAuF6", "space_group": "C2/c", "property": "orbital make-up of the electronic states", "method": {"name": "r²SCAN+U (U = 2.4 eV on Ni), with Löwdin's projections of the states", "program": "our DFT code", "known_error": "In our tests on eleven compounds of Cr to Ni, VASP's U, which acts on other orbitals than our DFT code's, gave the d states 1 to 9 points more of the valence edge, in one made the lowest empty state another band's, and moved the d states' centre up by up to 0.4 eV and the anion's p down by up to 0.6 in the five where those were compared, while another choice of orbitals often changes a share by 10 to 60% of itself."}, "notes": ["Our DFT code projects the states on free atoms' orbitals, made orthogonal by Löwdin's method, and our own script averages over energy, so counts and shares are approximate.", "A shell's centre is the mean energy of the middle 80% of its filled states, over all its element's atoms, and its marks are the means around their 10% and 90% points. Its count includes its share of the bonds, so a formally empty shell has one too.", "What a shell has below the lowest energy that is counted, as in the 2s bands of N, O and F, is left out, so its count can be short.", "Energies are from the valence-band top, and states are counted down to −12 eV. A shell may have gaps between its marks, so its centre is a mean and needn't be a level. Weight in a distant band can pull a mark far out, and the centre too.", "The U lowers the filled states of the shell that it acts on and raises the empty ones, so these figures depend on its size.", "The shares of the highest filled and the lowest empty state are means over any states that are degenerate with them. Those within 0.3 eV can differ, since a flatter band nearby can outweigh that state.", "The rest of the states lies in shells that aren't named, such as most elements' outer s, or in no orbital, as between the atoms. Most metals' empty p shells aren't projected on, so their neighbours' counts and shares take in part of that weight.", "These states are calculated without spin–orbit coupling, which would split Au 5d.", "The remaining notes are on the crystal's structure and ground state.", "r²SCAN+U can choose the wrong magnetic order, or give one to a crystal that really has none."], "caution": "The crystal's structure or ground state is in some doubt; see the notes after the results.", "values": {"filled_shells": {"Ni 3d": {"electrons_per_atom": 8.1, "centre_eV": -2.37, "lower_mark_eV": -5.2, "upper_mark_eV": -0.9}, "Au 5d": {"electrons_per_atom": 8.3, "centre_eV": -4.65, "lower_mark_eV": -7.3, "upper_mark_eV": -1.2}, "F 2p": {"electrons_per_atom": 5.6, "centre_eV": -3.54, "lower_mark_eV": -6.4, "upper_mark_eV": -1.3}}, "shares_within_0.3_eV_of_the_valence_band_top_percent": {"F 2p": 50, "Au 5d": 35, "Ni 3d": 11, "the rest": 3}, "shares_within_0.3_eV_of_the_conduction_band_bottom_percent": {"F 2p": 47, "Au 5d": 45, "Ni 3d": 4, "the rest": 5}, "shares_of_the_highest_filled_state_percent": {"F 2p": 52, "Au 5d": 35, "Ni 3d": 9, "the rest": 3}, "shares_of_the_lowest_empty_state_percent": {"Au 5d": 47, "F 2p": 46, "Ni 3d": 1, "the rest": 6}, "other_spins_edge_below_the_valence_band_top_eV": 0.76, "other_spins_edge_above_the_conduction_band_bottom_eV": 0.02, "top_and_bottom_have_opposite_spins": true}, "structure": {"cell": {"a": 4.992, "b": 8.355, "c": 9.411, "beta": 93.05}, "sites": [["Ni", "4e", 0, 0.3372, 0.25], ["Au", "4a", 0, 0, 0], ["F", "8f", 0.1523, 0.1659, 0.1263], ["F", "8f", 0.1576, 0.4928, 0.1304], ["F", "8f", 0.1626, 0.1664, 0.6223]], "relaxed_in": "r²SCAN+U (U = 2.4 eV on Ni)", "starting_structure": "a calculated one from the Alexandria database"}, "ground_state": {"method": "r²SCAN+U", "program": "our DFT code", "energy_above_hull_meV_per_atom": 54, "magnetic_order": "ferrimagnetic"}, "notes_on_the_results": {"notes": ["The remaining notes are on the crystal's structure and ground state.", "The crystal's relaxation began in space group P-31c with 16 atoms in the primitive cell, and didn't keep that symmetry.", "The crystal has moments on Au, which has no U, and in our tests on such compounds the gap in r²SCAN+U was typically a third of HSE06's."]}, "run_times": {"this_property": ["Our DFT code, r²SCAN+U single point with density of states (32 atoms, 72 k-points, 462-point k-mesh for the density of states, spin-polarised): 2.1 min on 16 vCPUs (AMD EPYC)."]}}